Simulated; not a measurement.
{"formula": "Pt4Cu15Au", "space_group": "P4/mmm", "property": "Mössbauer parameters", "of": {"nucleus": "197Au"}, "method": {"name": "r²SCAN", "program": "dft", "known_error": "Those of linear gold(I) were 11 to 38% too small, and those of square-planar gold(III) up to 1.9 mm/s off, most of all where the measured one is near zero."}, "notes": ["Spin–orbit coupling is left out, which can move the gradients at and beside Pt and Au. In our tests it moved some heavy elements' by next to nothing, and Bi's in Bi₂Se₃ by over half.", "The line was fitted to shifts from −1.47 to +2.45 mm/s, so one outside that range may be further off."], "caution": "Some of these results are doubtful; see the notes after them.", "values": {"sites": {"Au": {"isomer_shift_mm_per_s": null, "quadrupole_splitting_mm_per_s": -0.02}}}, "structure": {"cell": {"a": 3.696, "c": 18.44}, "sites": [["Pt", "2g", 0, 0, 0.2016], ["Pt", "2g", 0, 0, 0.4005], ["Cu", "1c", 0.5, 0.5, 0], ["Cu", "2e", 0, 0.5, 0.5], ["Cu", "2h", 0.5, 0.5, 0.2019], ["Cu", "2h", 0.5, 0.5, 0.4007], ["Cu", "4i", 0, 0.5, 0.1027], ["Cu", "4i", 0, 0.5, 0.3012], ["Au", "1a", 0, 0, 0]], "relaxed_in": "r²SCAN", "starting_structure": "a calculated one from the Alexandria database"}, "ground_state": {"method": "r²SCAN", "program": "dft", "energy_above_hull_meV_per_atom": 1, "magnetic_order": "none"}, "notes_on_the_results": {"notes": ["The parameters are for atoms at rest. Velocities are for the γ ray of 77.3 keV. The splitting has the sign of eQVzz, for the ground level's tabulated quadrupole moment Q of +547 mb (Stone, IAEA, INDC(NDS)-0833, 2021).", "At Au the isomer shift comes out as +2.55 mm/s.", "At Au, a coarser mesh of k-points changes the quadrupole splitting by 0.02 mm/s.", "So its gradient, in 10²¹ V/m², isn't given as a value: Vzz = −0.21 along c and η = 0.", "By Löwdin's projections in the DFT code, Au's d orbitals hold 9.73 electrons, and dxy + dx²−y² − (dxz + dyz)/2 − dz² is 0.00, with z along the axis of Vzz. These counts move charge from anions to cations, so they compare only between sites with like neighbours, and to about 0.03 electron. A positive imbalance makes Vzz more positive, but uneven p orbitals, which aren't counted, often outweigh it.", "The isomer shift is against a source in Pt, from the density at the nucleus by a straight line that is fitted to the measured shifts of 12 sites. It misses those by nearly a fifth of their range, so the shift isn't given as a value."]}, "run_times": {"this_property": ["r²SCAN single point with electric field gradients (20 atoms, 864 k-points): 98 s on 4 vCPUs (Intel Xeon).", "r²SCAN single point with electric field gradients on a coarser k-mesh as a check (20 atoms, 507 k-points): 6.4 min on 4 vCPUs (Intel Xeon).", "r²SCAN single point (20 atoms, 900 k-points): 1.8 min on 16 vCPUs (Intel Xeon).", "Together these used 60 vCPU-minutes."]}}